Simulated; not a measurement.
{"formula": "Rb6Si10O23", "space_group": "Amm2", "property": "surface energy and band edges", "of": {"face": "(1 1 1)", "terminations": ["O, with O at 0.16 Å and Si at 0.52 Å beneath it as cut", "Rb2O2, with O at 0.13 Å beneath it as cut"]}, "method": {"name": "r²SCAN on a slab", "program": "dft"}, "notes": ["The cut breaks 15.6 Rb–O (3.08 to 3.69 Å) and 4.6 Si–O (1.62 to 1.66 Å) bonds per nm², for the two new faces together.", "The slab's two sides differ, so its energy and stress are their means, and any pair of numbers is in the order of the terminations.", "The slab is bare and stoichiometric. A learned potential (PET-OMat) chose its cut.", "The remaining notes are on the crystal's structure and ground state.", "The gap in r²SCAN is typically 20 to 30% too narrow, by our tests."], "caution": "Some of these results are doubtful; see the notes after them.", "values": {"mean_surface_energy_J_per_m2": null, "ionisation_energy_eV": null, "electron_affinity_eV": null}, "structure": {"cell": {"a": 8.122, "b": 16.454, "c": 9.348}, "sites": [["Rb", "2a", 0, 0, 0.0034], ["Rb", "2b", 0.5, 0, 0], ["Rb", "4d", 0, 0.121, 0.6343], ["Rb", "4e", 0.5, 0.1195, 0.6353], ["Si", "4c", 0.2001, 0, 0.3566], ["Si", "8f", 0.1898, 0.204, 0.9429], ["Si", "8f", 0.3117, 0.1697, 0.238], ["O", "2a", 0, 0, 0.3388], ["O", "4c", 0.2589, 0, 0.5161], ["O", "4d", 0, 0.2304, 0.9049], ["O", "4e", 0.5, 0.1743, 0.1809], ["O", "8f", 0.1993, 0.2138, 0.119], ["O", "8f", 0.2434, 0.1196, 0.8805], ["O", "8f", 0.2625, 0.0758, 0.2554], ["O", "8f", 0.2981, 0.2165, 0.3891]], "relaxed_in": "r²SCAN", "starting_structure": "a calculated one from the Materials Project", "slab": {"atoms": 117, "thickness_A": 17.2, "surface_cell": {"a": 9.46, "b": 12.38, "gamma": 68.1}}}, "ground_state": {"method": "r²SCAN", "program": "dft", "energy_above_hull_meV_per_atom": 7, "magnetic_order": "none"}, "notes_on_the_results": {"notes": ["As cut, the slab has an electric field inside, from a polar cut or from charge that passes between its sides, and it wasn't relaxed. Another termination of this face needn't have one. Such a field tilts a slab's levels, and makes its energy depend on its thickness. So its figures are unreliable, and none is given as a value.", "The remaining notes are on the crystal's structure and ground state.", "Another structure of this formula, a measured one (COD 1528018) in space group Amm2 too but with its atoms arranged differently, lies 6 meV per atom below the crystal."], "on_the_method": {"known_error": "None applies, since it gives no value."}}, "run_times": {"this_property": ["The learned potential PET-OMat, first guess at the structure, which DFT may not use (39 atoms): 10 s on 4 vCPUs (AMD EPYC).", "The learned potential PET-OMat, screening and relaxations of candidate slabs, 6 runs: from 2.7 min (at most 128 atoms, 1 face) to 34 min (at most 128 atoms, 12 faces) on 16 vCPUs, summing to 66 min.", "r²SCAN single point, 21 runs: from 35 s (78 atoms, 9 k-points, cell with vacuum) to 6.8 min (117 atoms, 30 k-points, cell with vacuum) on 16 vCPUs, summing to 57 min.", "r²SCAN single point, 5 runs (39 atoms): from 24 s (3×3×3 k-mesh) to 55 s (30 k-points) on 4 vCPUs (AMD EPYC), summing to 3.0 min.", "r²SCAN relaxation in a fixed cell (78 atoms, 4 k-points, cell with vacuum, 28 steps): 1.9 min on 16 vCPUs (AMD EPYC).", "r²SCAN single point with band energies, 2 runs (39 atoms, bands at 1 k-point): 15 s (8 k-points) and 28 s (3×3×3 k-mesh) on 4 vCPUs (AMD EPYC).", "HSE06 single point (39 atoms, 8 k-points): 20 s on 16 vCPUs (AMD EPYC).", "Together these used 34 vCPU-hours.", "These runs were for 10 cuts of its faces together."]}}